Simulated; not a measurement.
{"formula": "La2MgVO6", "space_group": "R-3", "property": "surface energy and band edges", "of": {"face": "(1 1 -2 0)", "termination": "O, with O at 0.08 Å and O at 0.88 Å beneath it as cut"}, "method": {"name": "r²SCAN+U (U = 1 eV on V) on a slab, with HSE06 for the band edges that are marked so", "program": "dft", "known_error": "Magnets with a gap are untested, and on ten faces of other crystals ionisation energies were on average 0.8 eV too low in r²SCAN and 0.4 eV off in HSE06, and up to 1.7 and 1.1 too low. No slab in those tests had a U."}, "notes": ["The slab was started in the crystal's magnetic order, and no other was tried at the face.", "The band edges are the crystal's own, and leave out the face's states in the gap.", "The moments are sizes, for each element's outermost atoms, however deep those lie. Each is within a sphere whose radius is about 0.4 of its atom's shortest bond, so a change in that bond at the face changes the value by that alone.", "The cut breaks 14.0 La–O (2.42 to 2.77 Å), 4.7 Mg–O (2.05 Å) and 4.7 V–O (1.93 Å) bonds per nm², for the two new faces together.", "The slab is bare and stoichiometric. A learned potential (PET-OMat) chose its cut and starting positions, from which r²SCAN+U relaxed it, with its middle held. A reconstruction may have been missed.", "The remaining notes are on the crystal's structure and ground state.", "r²SCAN+U can choose the wrong magnetic order, or give one to a crystal that really has none.", "A U can give moments to a compound with one d electron that really has none, as it does the metal SrVO₃, and VO₂, whose ions really pair."], "caution": "Some of these results are doubtful; see the notes after them.", "structure": {"cell": {"a": 5.574, "c": 13.274}, "sites": [["La", "6c", 0, 0, 0.2503], ["Mg", "3a", 0, 0, 0], ["V", "3b", 0, 0, 0.5], ["O", "18f", 0.01, 0.4384, 0.2475]], "relaxed_in": "r²SCAN+U (U = 1 eV on V)", "starting_structure": "a calculated one from the Materials Project", "slab": {"atoms": 60, "thickness_A": 16.7, "surface_cell": {"a": 5.47, "b": 7.81, "gamma": 91.5}}}, "values": {"surface_energy_J_per_m2": 1.21, "ionisation_energy_eV": 5.0, "electron_affinity_eV": 3.81, "ionisation_energy_hse06_eV": 6.07, "electron_affinity_hse06_eV": 3.27, "gap_at_face_eV": 1.01, "filled_surface_states_above_valence_top_eV": 0.18, "tensile_surface_stress_averaged_over_directions_N_per_m": 1.3, "outer_atoms_move_out_from_slab_middle_A": {"O": -0.27}, "moment_within_spheres_of_topmost_atoms_μB": {"V": 0.73}, "their_moment_within_spheres_in_the_crystal_μB": {"V": 0.79}}, "ground_state": {"method": "r²SCAN+U", "program": "dft", "energy_above_hull_meV_per_atom": 0, "magnetic_order": "ferromagnetic"}, "notes_on_the_results": {"notes": ["Those differ slightly, which adds to the error of any difference between the runs, and can by itself fail a check.", "In HSE06 the crystal and the slab may have their open shells in different states, so its band edges are less sure.", "In the slab's middle, the orbitals that have a U started from the crystal's own filling. Near its faces they went on from a thinner slab's, which had started from that too. The free atoms were slightly shaken. Some or all of the outer V ions ended in another filling than the crystal's. The outer ions' other fillings weren't searched, and one may lie lower."]}, "run_times": {"this_property": ["The learned potential PET-OMat, first guess at the structure, which DFT may not use (10 atoms): 7 s on 4 vCPUs (AMD EPYC).", "The learned potential PET-OMat, screening and relaxations of candidate slabs, 3 runs (at most 96 atoms): from 78 s (1 face) to 3.2 min (13 faces) on 16 vCPUs, summing to 5.8 min.", "r²SCAN+U relaxation in a fixed cell, 12 runs (spin-polarised): from 12 s (10 atoms, 108 k-points, 5 steps) to 19 min (100 atoms, 12 k-points, cell with vacuum, 7 steps) on 16 vCPUs, summing to 38 min.", "r²SCAN+U single point, 4 runs (10 atoms, spin-polarised): from 28 s (108 k-points) to 53 s (288 k-points) on 4 vCPUs (Intel Xeon), summing to 2.3 min.", "r²SCAN+U single point, 13 runs (spin-polarised): from 18 s (30 atoms, 9 k-points, cell with vacuum) to 13 min (100 atoms, 18 k-points, cell with vacuum) on 16 vCPUs, summing to 28 min.", "r²SCAN+U single point with band energies, 3 runs (spin-polarised, cell with vacuum): from 1.9 min (50 atoms, 36 k-points, bands at 38 k-points) to 9.1 min (100 atoms, 18 k-points, bands at 22 k-points) on 16 vCPUs, summing to 19 min.", "r²SCAN+U single point with band energies (10 atoms, 4×4×4 k-mesh, bands at 1 k-point, spin-polarised): 13 s on 4 vCPUs (Intel Xeon).", "HSE06 single point with band energies (10 atoms, 4×4×4 k-mesh, bands at 2 k-points, spin-polarised): 19 s on 16 vCPUs (AMD EPYC).", "HSE06 single point, 3 runs (spin-polarised, cell with vacuum): from 20 min (30 atoms, 9 k-points) to 3.4 h (60 atoms, 6 k-points) on 16 vCPUs, summing to 4.3 h.", "r²SCAN+U relaxation in a fixed cell, with its SCF unconverged (30 atoms, 9 k-points, spin-polarised, cell with vacuum): 3.3 min on 16 vCPUs (Intel Xeon).", "r²SCAN+U relaxation in a fixed cell (30 atoms, 9 k-points, spin-polarised, cell with vacuum, 16 steps): 58 min on 16 vCPUs (Intel Xeon).", "Together these used 110 vCPU-hours.", "These runs were for 4 cuts of its faces together."]}}